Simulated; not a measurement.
{"formula": "Cu2SeF", "space_group": "C2/m", "property": "orbital make-up of the electronic states", "method": {"name": "r²SCAN, with Löwdin's projections of the states", "program": "our DFT code", "known_error": "In our tests on 61 crystals, our DFT code and VASP agreed within 0.05 eV on a centre and 1 point on a share nine times in ten, but another choice of orbitals often changes a share by 10 to 60% of itself, and typically moves a centre by 0.1 eV, or by 0.3 for an early metal's d and 0.7 for a metal's p."}, "notes": ["Our DFT code projects the states on free atoms' orbitals, made orthogonal by Löwdin's method, and our own script averages over energy, so counts and shares are approximate.", "A shell's centre is the mean energy of the middle 80% of its filled states, over all its element's atoms, and its marks are the means around their 10% and 90% points. Its count includes its share of the bonds, so a formally empty shell has one too.", "What a shell has below the lowest energy that is counted, as in the 2s bands of N, O and F, is left out, so its count can be short.", "Energies are from the Fermi level, and states are counted down to −12 eV. A shell may have gaps between its marks, so its centre is a mean and needn't be a level. Weight in a distant band can pull a mark far out, and the centre too.", "Densities of states are of both spins, and are converged to about 5%, except beside narrow peaks and in dips. Those at the Fermi level are averaged over about 0.1 eV, so beside a steep edge they take in its tail.", "The rest of the states lies in shells that aren't named, such as most elements' outer s, or in no orbital, as between the atoms. Most metals' empty p shells aren't projected on, so their neighbours' counts and shares take in part of that weight.", "These states are calculated without spin–orbit coupling, which would split Se 4p."], "values": {"filled_shells": {"Cu 3d": {"electrons_per_atom": 9.6, "centre_eV": -2.04, "lower_mark_eV": -4.1, "upper_mark_eV": -0.9}, "Se 4p": {"electrons_per_atom": 4.7, "centre_eV": -3.94, "lower_mark_eV": -6.2, "upper_mark_eV": -0.7}, "F 2p": {"electrons_per_atom": 5.7, "centre_eV": -5.11, "lower_mark_eV": -6.4, "upper_mark_eV": -2.4}}, "states_at_the_fermi_level_per_eV_per_atom": 0.41, "mean_states_per_eV_per_atom_in_ranges_from_the_fermi_level": {"−1.5 to 0 eV": 1.1, "−0.3 to 0 eV": 0.59, "0 to 0.3 eV": 0.39, "0 to 1.5 eV": 0.17}, "shares_at_the_fermi_level_percent": {"Cu 3d": 52, "Se 4p": 36, "F 2p": 6, "the rest": 6}, "states_at_the_fermi_level_per_eV_per_atom_of_its_element": {"Cu 3d": 0.43, "Se 4p": 0.6, "F 2p": 0.1}}, "structure": {"cell": {"a": 12.494, "b": 4.096, "c": 5.086, "beta": 113.21}, "sites": [["Cu", "4i", 0.1254, 0, 0.377], ["Cu", "4i", 0.3094, 0, 0.0201], ["Se", "4i", 0.095, 0, 0.8419], ["F", "4i", 0.3286, 0, 0.5885]], "relaxed_in": "r²SCAN", "starting_structure": "a calculated one from the Alexandria database"}, "ground_state": {"method": "r²SCAN", "program": "our DFT code", "energy_above_hull_meV_per_atom": 101, "magnetic_order": "none"}, "notes_on_the_results": {"notes": ["Within 1.5 eV of the Fermi level the density of states, per eV and atom and averaged over about 0.1 eV, is highest (3.78) at the lower end of that range. Within 1.5 eV of the Fermi level it is lowest (0.000) at +1.45 eV."]}, "run_times": {"this_property": ["Our DFT code, r²SCAN single point with density of states (8 atoms, 648 k-points, 4,046-point k-mesh for the density of states): 42 s on 16 vCPUs (AMD EPYC)."]}}